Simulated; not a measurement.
{"material": "P6₃/mmc NiAs(10-10) on P4₂/mnm V₈N(100)", "family": "joints between two conductors", "design": {"substrate": "V8N", "film": "NiAs", "fit": 1}, "method": "One abrupt interface between two stoichiometric slabs in vacuum, at 0 K, with the film strained to the substrate. Each crystal was relaxed beforehand in r²SCAN+rVV10 in VASP. The learned potential PET-MAD ranked its faces and endings, and with D3 chose the arrangement, and but for a ferromagnet set the film's thinning and inner displacements and each slab's far face, which DFT holds as they are. r²SCAN+rVV10 in our DFT code (PAW, 480 eV, dipole correction) relaxed up to 6 Å on each side of the interface, and the same atoms of each slab alone, for up to three pairs of endings. The values are those of the pair with the highest work of separation less what its two cuts cost in the potential.", "check_against_measurements": {"summary": "The works were compared with published values for 30 pairs. The 6 pairs of solid elements, whose values rest on estimated surface energies, were 0.27 J/m² off (root mean square), but the 24 of a metal on a carbide, nitride or boride, mostly measured as liquid drops and then raised by 28% (the median by which the solid metals' calculated surface energies exceed their liquids' measured surface tensions), were 1.3 J/m² too high on average, and their differences hardly beat predicting none (1.15 against 1.26 J/m²). The work functions of 41 faces, nearly all of elements, were 0.31 eV off, and 0.11 eV too low on average. Works between other compounds, and the distance, are unchecked. About a fifth of the library was added after this comparison: most of its magnets, ordered alloys and semimetals, every crystal of over 24 atoms, and those with Pr, Nd or a noble gas.", "properties": {"work of separation": {"bar": "missed, with an error in a change of 1.18 J/m², against a bar of 0.45 and 1.44 for predicting no change", "least_change_taken_as_resolved": "1.45 J/m²"}, "contact potential": {"bar": "missed, with an error in a change of 0.41 eV, against a bar of 0.30 and 0.82 for predicting no change", "least_change_taken_as_resolved": "0.45 eV"}}}, "known_limit": "Where a line on other endings gives only their values, their warnings weren't printed. Such an ending may have a field, charge in its bands, next to no gap or rearranged atoms, as about half of those in a test of junctions did.", "warnings": ["Nothing tests whether the two crystals would react, or whether this interface could be grown. Other faces, endings or oxygen contents can give very different values."], "substrate": {"formula": "V8N", "space_group": "P4_2/mnm", "lattice_lengths_A": [8.673, 8.673, 2.954], "face": "(100)", "cells_in_the_ending": 1, "outer_planes_before_relaxing": "V₂, V₂ at 0.4 Å, N at 1.4 Å, V₃ at 2.4 Å", "bare_work_function_eV": 4.85}, "film": {"formula": "NiAs", "space_group": "P6_3/mmc", "lattice_lengths_A": [3.593, 3.593, 4.999], "face": "(10-10)", "cells_in_the_ending": 1, "outer_planes_before_relaxing": "As, Ni₂ at 1.0 Å, As at 2.1 Å", "bare_work_function_eV": 5.06}, "fit": "3 cells of NiAs(10-10) on 2 of V₈N(100), with [1-21-3] along [001], in 51.2 Å² and 102 atoms; the film is strained by −0.8% and −4.2% in the plane and +2.7% along its normal", "values": {"work_of_separation_J_per_m2": 3.95, "shortest_distance_across_A": 2.41, "contact_potential_eV": 0.21}, "standard_errors": {}, "definitions": {"work_of_separation_J_per_m2": "The energy to part the interface into two relaxed slabs, with the film still strained.", "shortest_distance_across_A": "The shortest distance between an atom of the substrate and one of the film.", "contact_potential_eV": "The film's work function less the substrate's, on the bare faces that join."}, "search": ["the learned potential PET-MAD, with D3's dispersion, relaxed 30 placings of 3 pairs of endings, and has a work of separation of 4.24 J/m² for this one", "V₈N ends, before relaxing and in one cell of its face, in V₂, V₂ at 0.4 Å, N at 1.4 Å, V₃ at 2.4 Å", "NiAs ends, before relaxing and in one cell of its face, in As, Ni₂ at 1.0 Å, As at 2.1 Å"], "other_endings": ["in the same DFT with V₈N ending in V₂, V₂ at 2.0 Å, V₂ at 2.2 Å, which ranks 0.41 J/m² behind: contact potential +1.10 eV and work of separation 3.79 J/m²", "in the same DFT with V₈N ending in V₂, N at 1.0 Å, V₃ at 2.0 Å, V at 2.4 Å, which ranks 1.21 J/m² behind: contact potential +1.07 eV and work of separation 3.00 J/m²"], "bonding": "shortest distance across 2.41 Å (As–V, the film's atom first); contacts within 1.17 times their covalent radii and 0.7 Å of both atoms' shortest: As–V 17.6 per nm² at 2.41–2.73 Å, Ni–V 27.3 per nm² at 2.54–3.23 Å", "structure": {"cell_A": [[5.908, 0.0, 0.0], [0.0, 8.673, 0.0], [0.0, 0.0, 38.4]], "symbols": "V V V V N V V V V V V V V N V V V V V V V V N V V V V V V V V N V V V V V V V V N V V V V V V V V N V V V V As Ni Ni As As Ni Ni As As Ni Ni As As Ni Ni As As Ni Ni As As Ni Ni As As Ni Ni As As Ni Ni As As Ni Ni As As Ni Ni As As Ni Ni As As Ni Ni As", "substrate_atoms": 54, "positions_from_the_learned_potential_A": [[5.9, 7.17, 7.02], [1.48, 5.37, 7.43], [5.91, 3.3, 7.51], [1.47, 1.16, 7.66], [5.9, 8.62, 8.26], [1.47, 7.68, 9.34], [0.0, 5.48, 9.44], [1.48, 3.35, 9.53], [5.91, 1.3, 9.73], [1.48, 5.71, 11.39], [0.0, 7.68, 11.61], [1.48, 1.1, 11.73], [0.0, 3.36, 11.74], [1.48, 4.34, 12.72], [0.0, 5.32, 13.7], [1.48, 7.58, 13.72], [0.0, 1.0, 13.83], [1.47, 2.97, 14.06], [0.01, 7.35, 15.66], [1.49, 5.34, 15.91], [5.9, 3.2, 16.06], [1.47, 1.01, 16.1], [5.9, 0.03, 17.06], [1.48, 7.68, 17.87], [0.04, 5.44, 18.1], [1.52, 3.33, 17.88], [5.82, 1.31, 18.46], [2.95, 7.17, 7.02], [4.43, 5.37, 7.43], [2.95, 3.3, 7.51], [4.43, 1.16, 7.66], [2.95, 8.62, 8.26], [4.43, 7.68, 9.34], [2.95, 5.48, 9.44], [4.43, 3.35, 9.53], [2.95, 1.3, 9.73], [4.43, 5.71, 11.39], [2.96, 7.68, 11.61], [4.43, 1.1, 11.73], [2.95, 3.36, 11.74], [4.43, 4.34, 12.72], [2.95, 5.33, 13.69], [4.43, 7.58, 13.72], [2.96, 1.0, 13.84], [4.44, 2.98, 14.08], [2.95, 7.37, 15.7], [4.48, 5.33, 15.9], [3.0, 3.21, 16.01], [4.4, 1.0, 16.09], [2.95, 0.09, 17.15], [4.44, 7.58, 17.8], [3.07, 5.39, 17.82], [4.43, 3.33, 18.22], [2.87, 1.32, 18.65], [3.34, 3.01, 31.38], [3.38, 5.18, 30.27], [5.27, 3.73, 30.26], [1.37, 4.45, 29.37], [4.32, 4.46, 28.26], [4.32, 6.62, 27.21], [0.39, 5.18, 27.21], [0.39, 3.01, 26.13], [3.34, 3.01, 25.13], [3.35, 5.18, 23.98], [5.3, 3.74, 24.09], [1.37, 4.48, 23.04], [4.19, 4.47, 21.83], [2.69, 3.95, 20.08], [4.31, 2.24, 20.8], [0.47, 3.09, 20.04], [5.31, 5.9, 31.38], [5.35, 8.07, 30.27], [1.34, 6.62, 30.26], [3.34, 7.34, 29.37], [0.39, 7.35, 28.26], [0.38, 0.84, 27.21], [2.36, 8.07, 27.21], [2.35, 5.9, 26.13], [5.31, 5.9, 25.13], [5.3, 8.07, 24.0], [1.38, 6.65, 24.15], [3.31, 7.36, 22.98], [0.45, 7.32, 22.01], [4.24, 6.04, 19.99], [0.37, 5.14, 21.11], [1.88, 6.18, 19.76], [1.37, 0.12, 31.38], [1.41, 2.28, 30.27], [3.3, 0.84, 30.26], [5.31, 1.56, 29.37], [2.35, 1.56, 28.26], [2.35, 3.73, 27.21], [4.33, 2.29, 27.21], [4.32, 0.12, 26.13], [1.37, 0.12, 25.13], [1.38, 2.31, 23.98], [3.34, 0.84, 24.11], [5.26, 1.61, 22.97], [2.45, 1.54, 21.95], [0.47, 0.84, 21.01], [2.48, 8.09, 20.94], [4.55, 8.48, 20.03]], "relaxed_positions_A": [[5.9, 7.17, 7.02], [1.48, 5.37, 7.43], [5.91, 3.3, 7.51], [1.47, 1.16, 7.66], [5.9, 8.62, 8.26], [1.47, 7.68, 9.34], [0.0, 5.48, 9.44], [1.48, 3.35, 9.53], [5.91, 1.3, 9.73], [1.48, 5.71, 11.39], [0.0, 7.68, 11.61], [1.48, 1.1, 11.73], [0.0, 3.36, 11.74], [1.48, 4.34, 12.72], [-0.0, 5.31, 13.7], [1.47, 7.59, 13.72], [-0.01, 1.0, 13.83], [1.47, 2.97, 14.06], [-0.01, 7.35, 15.68], [1.48, 5.33, 15.92], [5.9, 3.21, 16.05], [1.46, 1.01, 16.09], [5.89, 0.03, 17.07], [1.45, 7.69, 17.91], [-0.0, 5.44, 18.12], [1.52, 3.33, 17.91], [5.84, 1.3, 18.48], [2.95, 7.17, 7.02], [4.43, 5.37, 7.43], [2.95, 3.3, 7.51], [4.43, 1.16, 7.66], [2.95, 8.62, 8.26], [4.43, 7.68, 9.34], [2.95, 5.48, 9.44], [4.43, 3.35, 9.53], [2.95, 1.3, 9.73], [4.43, 5.71, 11.39], [2.96, 7.68, 11.61], [4.43, 1.1, 11.73], [2.95, 3.36, 11.74], [4.43, 4.34, 12.72], [2.95, 5.32, 13.69], [4.43, 7.58, 13.71], [2.95, 1.0, 13.84], [4.43, 2.98, 14.08], [2.95, 7.35, 15.7], [4.47, 5.32, 15.9], [2.97, 3.21, 16.02], [4.4, 1.01, 16.1], [2.95, 0.04, 17.14], [4.44, 7.57, 17.84], [3.07, 5.36, 17.85], [4.43, 3.32, 18.25], [2.88, 1.32, 18.6], [3.35, 2.98, 31.48], [3.38, 5.15, 30.37], [5.28, 3.7, 30.37], [1.38, 4.42, 29.47], [4.33, 4.43, 28.36], [4.33, 6.59, 27.32], [0.4, 5.15, 27.32], [0.39, 2.98, 26.23], [3.35, 2.98, 25.24], [3.37, 5.14, 24.02], [5.32, 3.7, 24.21], [1.35, 4.46, 23.1], [4.19, 4.44, 21.88], [2.73, 3.99, 20.06], [4.28, 2.21, 20.82], [0.5, 3.05, 20.1], [5.32, 5.87, 31.48], [5.35, 8.04, 30.37], [1.34, 6.59, 30.37], [3.35, 7.32, 29.47], [0.39, 7.32, 28.36], [0.39, 0.81, 27.32], [2.37, 8.04, 27.32], [2.36, 5.87, 26.23], [5.32, 5.87, 25.24], [5.33, 8.05, 24.06], [1.42, 6.62, 24.24], [3.33, 7.33, 23.02], [0.48, 7.29, 22.11], [4.24, 6.02, 20.01], [0.36, 5.12, 21.14], [1.88, 6.2, 19.78], [1.38, 0.09, 31.48], [1.42, 2.26, 30.37], [3.31, 0.81, 30.37], [5.32, 1.53, 29.47], [2.36, 1.54, 28.36], [2.36, 3.7, 27.32], [4.34, 2.26, 27.32], [4.33, 0.09, 26.23], [1.38, 0.09, 25.24], [1.4, 2.3, 24.05], [3.33, 0.78, 24.2], [5.24, 1.6, 23.04], [2.44, 1.53, 22.07], [0.45, 0.82, 21.11], [2.49, 8.1, 20.99], [4.55, 8.48, 20.07]], "largest_force_eV_per_A": 0.021}, "run_times": ["structure search with the learned potential PET-MAD and D3 (102 atoms): 151 s on 16 vCPUs (AMD EPYC).", "r²SCAN+rVV10 relaxation of a slab in our DFT code, 7 runs (48 to 102 atoms): 41 to 385 s each on 16 vCPUs (AMD EPYC, Intel Xeon).", "r²SCAN+rVV10 single point of a slab in our DFT code, 7 runs (48 to 102 atoms): 52 to 297 s each on 16 vCPUs (AMD EPYC)."]}